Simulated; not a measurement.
{"formula": "CaFe3F9", "space_group": "P2_1/m", "property": "refractive index and optical absorption", "method": {"name": "r²SCAN+U by independent particles, moved to HSE06's gap, without excitons, local fields, phonons or spin–orbit coupling", "program": "dft", "known_error": "We have no test on magnets, and in our tests on 54 other crystals with direct gaps over 1.2 eV, it missed the refractive index measured below the gap by 3% on average."}, "notes": ["In a magnet one shift for all transitions is crude, and those within an ion's own shell, which colour many such crystals, are missing.", "The onsets share the error of HSE06's gap. In our tests on 44 magnetic insulators of 3d metals, HSE06 missed the measured gap, mostly an edge of absorption, by 0.7 eV on average, and was usually too wide.", "Coordinates of k are in the reciprocal axes of the conventional cell.", "The remaining notes are on the crystal's structure and ground state.", "In our tests on five chlorides and bromides, the gap in r²SCAN with a U was up to 1.5 eV too narrow. We have tested no fluoride, whose gap may be several eV too narrow.", "r²SCAN+U can choose the wrong magnetic order, or give one to a crystal that really has none."], "values": {"refractive_index_at_long_wavelengths": 1.56, "electronic_permittivity": 2.43, "refractive_index_at_589_nm": 1.58, "refractive_index_at_589_nm_by_polarisation": {"along b": 1.56, "at 31° from c": 1.56, "at 35° from a": 1.62}, "birefringence_at_long_wavelengths": 0.045, "birefringence_at_589_nm": 0.059, "abbe_number": null, "onset_of_direct_absorption_at_1_per_μm_eV": 3.63, "onset_above_band_gap_eV": 1.99, "onset_of_direct_absorption_at_10_per_μm_eV": 3.71, "direct_absorption_at_589_nm_per_μm": 0, "efficiency_of_an_ideal_solar_cell_0.5_μm_thick_by_direct_absorption_percent": 2.4}, "structure": {"cell": {"a": 5.418, "b": 7.472, "c": 8.235, "beta": 94.02}, "sites": [["Ca", "2e", 0.0333, 0.25, 0.4271], ["Fe", "2a", 0, 0, 0], ["Fe", "4f", 0.4662, 0.0071, 0.6952], ["F", "2e", 0.0962, 0.25, 0.9738], ["F", "2e", 0.3123, 0.25, 0.649], ["F", "2e", 0.4016, 0.25, 0.3067], ["F", "4f", 0.1255, 0.5629, 0.789], ["F", "4f", 0.2481, 0.5481, 0.4738], ["F", "4f", 0.3149, 0.5509, 0.1076]], "relaxed_in": "r²SCAN+U (U = 2.5 eV on Fe)", "starting_structure": "a calculated one from the Alexandria database"}, "ground_state": {"method": "r²SCAN+U", "program": "dft", "energy_above_hull_meV_per_atom": 22, "magnetic_order": "antiferromagnetic"}, "notes_on_the_results": {"notes": ["Every transition is moved up by 0.63 eV, which makes the least direct gap 1.65 eV, as in HSE06. That is also its band gap, to within 0.02 eV.", "The transition across r²SCAN+U's least direct gap, at the zone-boundary point k = (0, 0.5, 0), is forbidden or nearly so: its Kane energy 2|p|²/m is under 0.01 eV. No transition at that point up to 3.0 eV higher has a mean Kane energy of 1 eV.", "Direct absorption that is under 1 per μm, but can still matter in a thick piece, begins at the least direct gap of 1.65 eV.", "Some polarisation reaches 1 per μm at 3.61 eV, and at 4.78 eV all of them do, a spread of 1.17 eV. The first polarisation lies at 41° from c and the last along b, 90° apart. In between, the strongest absorption falls back to 0.03 per μm, at 4.46 eV.", "Up to 9 eV, the mean ε₂, smoothed by 0.1 eV, has peaks of 0.56 at 3.8 eV, 1.1 at 4.8 eV, 0.94 at 6.0 eV and 0.69 at 7.5 eV.", "The mean index rises by 0.0342 from 656 to 486 nm, for an Abbe number of 17.0, which doesn't count, since the crystal absorbs at or near those wavelengths.", "Sunlight (AM1.5G) offers 24.3 mA/cm² above the band gap of 1.64 eV, of which a film 500 nm thick on a mirror, with no reflection at its front, absorbs 2.0. With only the radiative loss of a perfect absorber with that gap, a film's efficiency would be 2.4%."]}, "run_times": {"this_property": ["HSE06 single point with band energies (26 atoms, 24 k-points, bands at 4 k-points, spin-polarised): 2.1 min on 16 vCPUs (AMD EPYC).", "r²SCAN+U single point with independent-particle optics (26 atoms, 126 k-points, 235 bands, k·p interpolation between the k-points, spin-polarised): 2.8 min on 16 vCPUs (AMD EPYC).", "r²SCAN+U single point with independent-particle optics (26 atoms, 126 k-points, 1 k-point for the optics, 73 empty bands, spin-polarised): 3.4 min on 16 vCPUs (AMD EPYC).", "Together these used 2.2 vCPU-hours."]}}